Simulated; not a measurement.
{"formula": "Rb2KTl3Cl6", "space_group": "C2/m", "property": "Bader charges", "method": {"name": "r²SCAN+rVV10, with Bader's analysis of the density", "program": "our DFT code", "known_error": "In our tests on over 100 crystals, our DFT code's and VASP's mean charges of an element differed by 0.01 e in the median, and by about 0.3 e at most, in perchlorates, where our DFT code's match a calculation with all the electrons."}, "notes": ["A Bader charge is not an oxidation state: in a salt it's usually smaller, and in an alloy it also counts how the atoms share the space.", "Our own script averages the atoms' charges, and gives any maximum of the density on a bond between two like atoms of a non-metal or metalloid to those atoms.", "The values leave out spin–orbit coupling.", "The remaining notes are on the crystal's structure and ground state.", "Without spin–orbit coupling, the gap in r²SCAN+rVV10 of a halide of Tl or Pb is typically about 10% too narrow.", "With spin–orbit coupling a gap in r²SCAN+rVV10 is usually too narrow, so it needn't be nearer the real one than the gap without."], "values": {"mean_charges_e": {"Rb": 0.85, "K": 0.85, "Tl": 0.73, "Cl": -0.79}, "mean_basin_volumes_Å3": {"Rb": 28.0, "K": 21.6, "Tl": 33.0, "Cl": 36.1}}, "structure": {"cell": {"a": 19.738, "b": 4.522, "c": 9.077, "beta": 103.21}, "sites": [["Rb", "4i", 0.3343, 0, 0.6703], ["K", "2a", 0, 0, 0], ["Tl", "2c", 0, 0, 0.5], ["Tl", "4i", 0.3329, 0, 0.166], ["Cl", "4i", 0.1613, 0, 0.0751], ["Cl", "4i", 0.1654, 0, 0.583], ["Cl", "4i", 0.497, 0, 0.2415]], "relaxed_in": "r²SCAN+rVV10", "starting_structure": "a calculated one from the Alexandria database"}, "ground_state": {"method": "r²SCAN+rVV10", "program": "our DFT code", "energy_above_hull_meV_per_atom": 25, "magnetic_order": "none"}, "run_times": {"this_property": ["Our DFT code, r²SCAN+rVV10 single point with Bader charges (12 atoms, 108 k-points): 14 s on 16 vCPUs (Intel Xeon)."]}}